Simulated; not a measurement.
{"formula": "GaS", "space_group": "P6_3/mmc", "property": "the band gap in LAK, TASK, mTASK or HLE17, semilocal stand-ins for a hybrid", "method": {"name": "a meta-GGA made for gaps, starting from the crystal as relaxed in r²SCAN+rVV10", "program": "VASP 6.6.1", "settings": {"functional": "mTASK"}, "run_in": "mTASK", "in_general": "Each meta-GGA is self-consistent on the ground state's structure and magnetic order, without spin–orbit coupling. In our tests against measured gaps, mean errors for s–p semiconductors and wide-gap insulators were: TASK +0.1 and −0.5 eV, mTASK +0.4 and +0.5, LAK −0.2 and −2.4, HLE17 −0.3 and −1.7, and r²SCAN −0.6 and −2.5. All were low for oxides with empty d shells, and TASK averaged −0.7 in oxides and fluorides. VASP gives the levels, and our own scripts find the band edges. Any check in GPAW calls Libxc through a wrapper of our own for LAK and HLE17, and makes some of its PAW files afresh."}, "values": {"band_gap_in_mTASK_in_eV": 2.86, "excess_of_the_least_direct_gap_over_the_band_gap_in_mTASK_in_eV": 0.54}, "structure": {"cell": {"a": 3.579, "c": 15.565}, "sites": [["Ga", "4f", "1/3", "2/3", 0.1717], ["S", "4f", "1/3", "2/3", 0.6029]], "relaxed_in": "r²SCAN+rVV10", "starting_structure": "a measured one from the Crystallography Open Database"}, "notes_on_the_results": {"notes": ["Band gap in mTASK, by VASP, on the structure that r²SCAN+rVV10 gave: 2.86 eV, indirect, from Γ to M. The least direct gap is 3.40 eV, at Γ.", "Band gap in r²SCAN+rVV10 itself, by our DFT code in the ground state: 1.86 eV, indirect, from Γ to M."]}, "run_times": {"this_calculation": ["VASP, mTASK ground state and band-edge search (8 atoms, 98 k-points): 1.9 min on 16 vCPUs (AMD EPYC)."]}}